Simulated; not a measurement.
{"formula": "K2Hf3OF12", "space_group": "R-3m", "property": "lattice thermal conductivity", "of": {"temperature_K": 300}, "method": {"name": "the phonons' Boltzmann equation with three-phonon, four-phonon and isotope scattering, and wave-like tunnelling between branches, on forces from r²SCAN", "program": "The DFT code, phono3py 4.13 and FourPhonon 1.3, with our own scripts for the force constants", "known_error": "In our test of r²SCAN near 300 K on 44 crystals that are bonded in three dimensions, it lay typically 13% above single crystals' measured values and 50% above polycrystals', and one in ten was off by a factor of 2."}, "notes": ["The conductivity is a mean over directions, for the perfect lattice as it is at 0 K, whether or not that survives to this temperature.", "The force constants were fitted to the forces in 40 randomly displaced supercells, with Born charges found by perturbation theory with r²SCAN.", "The strongest bonds set the cubic forces' share, which says little of a loosely held atom.", "The carriers' medians are weighted by the heat that each mode carries, and that of the free path needn't be the product of the other two. These medians follow whichever modes still carry the heat, so more scattering can raise them.", "The carriers' speed along a direction is only its part that way, and the figures that name no direction are of the mean.", "Branches are counted from the lowest at each wavevector.", "The phonons' mesh has 225 wavevectors, and a listed mode's share of the heat is that of all its equivalent wavevectors together. The modes nearest Γ also stand for the longer waves that the mesh misses, so their shares, and those of the lowest frequencies, depend on the mesh.", "Tunnelling between branches is in the conductivity, and is left out of the shares of the heat and of the medians.", "Wavevectors q are in the reciprocal axes of the conventional cell.", "The values leave out spin–orbit coupling.", "The remaining notes are on the crystal's structure and ground state.", "The gap of a halide in r²SCAN is typically 25 to 35% too narrow, by our tests."], "caution": "Some of these results are doubtful; see the notes after them.", "values": {"conductivity_W_per_m_K": 1.6, "conductivity_by_axis_W_per_m_K": {"a": 2.0, "b": 2.0, "c": 0.75}, "isotopically_pure_conductivity_W_per_m_K": 1.6, "conductivity_in_100_nm_grains_W_per_m_K": 1.4, "conductivity_by_axis_within_one_100_nm_grain_W_per_m_K": {"a": 1.7, "b": 1.7, "c": 0.67}, "frequency_below_which_heat_is_carried_in_100_nm_grains_cm-1": {"50%": 55, "90%": 162}, "percent_of_heat_by_the_lowest_three_branches_in_100_nm_grains": 60, "lattice_thermal_diffusivity_mm2_per_s": 0.61, "isochoric_heat_capacity_MJ_per_m3_K": 2.58, "heat_carriers": {"median_free_path_nm": 18, "median_speed_km_per_s": 2.3, "median_lifetime_ps": 6.2, "percent_of_heat_capacity_that_carries_half_the_heat": 0.44}, "heat_carriers_along_the_best_direction": {"median_speed_km_per_s": 2.0, "median_lifetime_ps": 5.3, "percent_of_heat_capacity_that_carries_half_the_heat": 0.33}, "heat_carriers_along_the_worst_direction": {"median_speed_km_per_s": 1.1, "median_lifetime_ps": 9.1, "percent_of_heat_capacity_that_carries_half_the_heat": 0.21}, "frequency_below_which_heat_is_carried_cm-1": {"50%": 54, "90%": 130}, "percent_of_heat_by_frequency_cm-1": {"0 to 25": 11, "25 to 50": 25, "50 to 75": 41, "75 to 100": 10, "100 to 125": 2, "125 to 150": 2, "150 to 175": 1, "175 to 200": 1, "200 to 225": 1, "225 to 250": 1, "over 250": 5}, "percent_of_heat_by_branch": {"1": 16, "2": 21, "3": 28, "4": 4, "5": 7, "6": 3, "7 to 108": 21}, "modes_that_carry_the_most_heat": [{"branch": 3, "at": "q = (1/5, 0, 0)", "equivalent_wavevectors": 6, "frequency_cm-1": 54, "speed_km_per_s": 4.9, "lifetime_ps": 7.4, "percent_of_heat": 7.9}, {"branch": 3, "at": "q = (1/5, 0, 1/3)", "equivalent_wavevectors": 6, "frequency_cm-1": 55, "speed_km_per_s": 4.9, "lifetime_ps": 8.2, "percent_of_heat": 7.5}, {"branch": 2, "at": "q = (1/5, 0, 0)", "equivalent_wavevectors": 6, "frequency_cm-1": 29, "speed_km_per_s": 2.6, "lifetime_ps": 15, "percent_of_heat": 4.6}, {"branch": 3, "at": "q = (1/5, 0, 2/3)", "equivalent_wavevectors": 6, "frequency_cm-1": 56, "speed_km_per_s": 4.6, "lifetime_ps": 6.5, "percent_of_heat": 4.1}, {"branch": 3, "at": "q = (0, 1/5, 1/3)", "equivalent_wavevectors": 6, "frequency_cm-1": 55, "speed_km_per_s": 4.5, "lifetime_ps": 5.3, "percent_of_heat": 4.1}, {"branch": 2, "at": "q = (0, 1/5, 1/3)", "equivalent_wavevectors": 6, "frequency_cm-1": 30, "speed_km_per_s": 2.5, "lifetime_ps": 15, "percent_of_heat": 3.6}, {"branch": 2, "at": "q = (1/5, 0, 1/3)", "equivalent_wavevectors": 6, "frequency_cm-1": 31, "speed_km_per_s": 2.6, "lifetime_ps": 12, "percent_of_heat": 3.1}, {"branch": 1, "at": "q = (1/5, 0, 0)", "equivalent_wavevectors": 6, "frequency_cm-1": 22, "speed_km_per_s": 2.3, "lifetime_ps": 12, "percent_of_heat": 2.7}], "heat_capacity_weighted_anharmonic_linewidth_percent_of_frequency": 3.4, "cubic_forces_at_classical_thermal_displacements_percent_of_harmonic": 15, "four_phonon_percent_of_heat_carrying_phonons_scattering": 8, "tunnelling_percent_of_conductivity": 28}, "structure": {"cell": {"a": 7.648, "c": 28.713}, "sites": [["K", "3a", 0, 0, 0], ["K", "3b", 0, 0, 0.5], ["K", "6c", 0, 0, 0.1378], ["Hf", "18h", 0.1513, 0.8487, 0.2711], ["O", "6c", 0, 0, 0.2862], ["F", "18f", 0.3493, 0, 0], ["F", "18h", 0.1118, 0.8882, 0.5921], ["F", "18h", 0.1445, 0.8555, 0.2023], ["F", "18h", 0.1619, 0.8381, 0.9233]], "relaxed_in": "r²SCAN", "starting_structure": "a measured one from the Crystallography Open Database"}, "ground_state": {"method": "r²SCAN", "program": "dft", "energy_above_hull_meV_per_atom": 0, "magnetic_order": "none"}, "notes_on_the_results": {"notes": ["The conductivity would be 7% higher without four-phonon scattering, and unchanged in the relaxation-time approximation.", "Our own correction for the longest sound waves, which phono3py's mesh samples poorly, gives 13% of the conductivity.", "The grains' walls are taken to scatter every phonon. The conductivity in grains includes 0.44 W/(m K) of tunnelling, which was calculated again with the walls' scattering added to the modes' widths. The values by axis within one grain include tunnelling.", "Tunnelling isn't calculated again for the mean values without four-phonon scattering and with one isotope of each element, but is held at 0.43 W/(m K).", "By the fitted force constants, the lowest optical mode at Γ is 58 cm⁻¹, moving the atoms mostly perpendicular to c, with 71% of its kinetic energy on Hf and 26% on F; and the lowest mode of the waves that double the cell, at q = (0, 0, 3/2), is 27 cm⁻¹, moving the atoms mostly perpendicular to c, with 68% of its kinetic energy on Hf and 27% on F. Under 40 cm⁻¹ the fit can be off by tens of cm⁻¹, and can hide a weak instability. A mode can be low because its atoms are heavy, so these shares needn't show which atom is held most loosely.", "A separate calculation of its harmonic spectrum, by frozen waves, found no imaginary mode at its own wavevectors."]}, "run_times": {"this_property": ["Drawing of randomly displaced supercells: 3 s on 4 vCPUs (Intel Xeon).", "r²SCAN single point, 44 runs: from 10 s (108 atoms, 2 k-points) to 86 s (180 atoms, 6 k-points) on 16 vCPUs, summing to 21 min.", "r²SCAN DFPT permittivity and Born charges with their ground state (36 atoms, 25 k-points, further k-points of its own for the field's response): 21 s on 16 vCPUs (AMD EPYC).", "phono3py and FourPhonon, phonon Boltzmann transport with three-phonon scattering and randomly sampled four-phonon processes, after a fit of force constants to given forces (36 atoms, 225 three-phonon q-points): 6.7 min on 16 vCPUs (AMD EPYC).", "Together these used 7.6 vCPU-hours."]}}